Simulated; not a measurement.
{"formula": "NbON", "space_group": "P2_1/c", "property": "point defect", "of": {"defect": "N vacancy"}, "method": {"name": "HSE06 supercell at one k-point, with the atoms held where r²SCAN left them after a search in PBEsol, and corrected for its size", "program": "VASP 6.6.1, with our DFT code for the band gap and the permittivities, and pydefect 0.10.1 for the correction", "known_error": "Seven anion vacancies' levels were 0.5 eV from measured ones on average."}, "notes": ["Charges from +3 to +1 were calculated, in a supercell of 96 atoms whose images lie 10.4 Å apart. There, at one mean-value k-point, away from Γ, VASP relaxed six defect structures with PBEsol, and then, with r²SCAN, the best at each charge that the defect held. A relaxation stops, often at its first step in the second functional, once it is predicted to gain under 4 meV more in the first or 8 meV in the second, and that gain is counted. One that runs out of steps may have up to 50 meV left. The size correction (after Kumagai and Oba) uses a static permittivity of 22 to 40 by axis.", "In such a compound of Nb, HSE06's gap may be too wide as well as too narrow, and the levels' depths err with it.", "The remaining notes are on the crystal's structure and ground state.", "The gap in r²SCAN is typically 20 to 30% too narrow, by our tests."], "caution": "Some of these results are doubtful; see the notes after them.", "structure": {"cell": {"a": 4.982, "b": 5.04, "c": 5.197, "beta": 99.72}, "sites": [["Nb", "4e", 0.2074, 0.0483, 0.2804], ["O", "4e", 0.4394, 0.1782, 0.6503], ["N", "4e", 0.0547, 0.7451, 0.5253]], "relaxed_in": "r²SCAN", "starting_structure": "a measured one from the Crystallography Open Database"}, "values": {"host_band_gap_eV": 2.76, "stable_charges": null, "transition_levels": [{"charges": "+3/+1", "above_valence_band_eV": 1.49, "below_conduction_band_eV": 1.28}, {"charges": "+1/0", "above_valence_band_eV": null, "below_conduction_band_eV": null}]}, "ground_state": {"method": "r²SCAN", "program": "our DFT code", "energy_above_hull_meV_per_atom": 0, "magnetic_order": "none"}, "notes_on_the_results": {"notes": ["VASP then ran HSE06 on three of the defect's structures and on the perfect cell, with the atoms held. Those are the states that were stable in r²SCAN or might become so, and the hybrid hasn't tested any other charge. The valence-band top is the perfect cell's highest level, moved by r²SCAN's step from its k-point to the true top, and the gap of 2.8 eV is HSE06's by our DFT code.", "The study in r²SCAN has these doubts. With the Fermi level at the valence-band top, O on N's site and a distant vacancy of O together cost 0.8 eV less, so there this vacancy may turn into such a pair. No charge more negative than +1 was calculated. The defect may rearrange again to take more carriers, so which of those are stable isn't known. The hybrid ran only on its structures, so a level beside a charge of 0 isn't settled here either.", "As the Fermi level rises through the gap, the defect's charge seems to go from +3 to +1, then 0. (+3/+1) lies 1.49 eV above the valence-band top and 1.28 eV below the conduction-band bottom. It takes more than one electron at once, but there the charge +2 lies 0.03 eV higher, so near that a negative U isn't shown. (+1/0) isn't settled: at a charge of 0, its electron might trap itself in so polar a crystal, and no distortion that would trap it was calculated. It isn't known whether the defect can turn negative.", "Counting from the valence-band top, the study from r²SCAN's energies, in the same gap, has (+3/+1) at 1.47 eV; (+1/0) not settled. Not all of that study's levels are settled.", "At a charge of +3, its 4 nearest Nb (at first 2.04 to 2.20 Å away) move about 0.2 Å outwards. At a charge of +1, its 4 nearest Nb (at first 2.04 to 2.20 Å away) move about 0.05 Å outwards."]}, "run_times": {"this_property": ["Our DFT code, r²SCAN single point (12 atoms, 80 k-points): 10 s on 4 vCPUs (Intel Xeon Platinum 8488C).", "Our DFT code, HSE06 single point with band energies (12 atoms, 80 k-points, bands at 5 k-points): 65 s on 16 vCPUs (AMD EPYC).", "Our DFT code, r²SCAN single point with band energies (12 atoms, 160 k-points, bands at 4 k-points): 11 s on 4 vCPUs (AMD EPYC).", "Our DFT code, r²SCAN DFPT Γ-point phonons, permittivity and Born charges with their ground state (12 atoms, 120 k-points, further k-points of its own for the field's response): 26 s on 16 vCPUs (AMD EPYC).", "pydefect, finite-size charge corrections, 12 runs: 2 to 4 s each on 4 vCPUs, summing to 30 s.", "Its runs, timed or not, include those on the perfect crystal, and the semilocal search for the defect's structures."]}}